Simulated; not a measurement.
{"formula": "AgInSn3", "space_group": "C2/m", "property": "optical response and colour of a metal", "method": {"name": "r²SCAN", "program": "dft", "known_error": "In our tests on 21 metals, its reflectance near 633 nm missed the measured one by 4 percentage points in the median, but by 19 to 28 in copper, TiN and AuAl₂, and in an earlier test by 38 in VN."}, "notes": ["The spectrum is that of independent particles, without local fields or spin–orbit coupling. The free electrons' damping isn't calculated, but taken as 0.1 eV. The transitions between bands are smeared by 0.1 eV, and their lifetimes, which would smooth peaks and dips, are left out.", "A reflectance is a flat surface's at normal incidence, and the colour is that of its mirror reflection in daylight. They and ε are means over polarisations. The film is free-standing and has that mean ε, and the sunlight is AM1.5G. The sphere is far smaller than the wavelength, and a value for a range is a mean over photon energy.", "r²SCAN puts the filled d bands of Ag too high, so any transitions from them begin too low, in a true metal by some tenths of an eV.", "The lowest plasmon is taken as the first energy at which ε₁ rises through zero with an ε₂ under 2, or under 5 if that zero is sharp. The strongest peak of energy loss can lie far higher. Over 8 eV ε₁ often grazes zero, so the plasmon can be many eV wide, and another zero could have counted. Its energy hasn't been tested against measurement.", "The remaining notes are on the crystal's structure and ground state.", "r²SCAN puts grey tin, the reference for Sn, about 0.1 eV per atom too far below white tin, the metal (against the real difference in Mehl et al., arXiv:2010.07168). So a metal's formation energy can be about 0.1 eV too high for each Sn atom, as our fit to measured intermetallics also finds, with a wide scatter. That changes its energy above the hull only where elemental Sn is a competing phase."], "structure": {"cell": {"a": 10.279, "b": 8.694, "c": 6.406, "beta": 113.56}, "sites": [["Ag", "4i", 0.2497, 0, 0.0044], ["In", "4i", 0.0642, 0, 0.2617], ["Sn", "4i", 0.4341, 0, 0.7384], ["Sn", "8j", 0.1638, 0.2488, 0.6571]], "relaxed_in": "r²SCAN", "starting_structure": "a calculated one from the Alexandria database"}, "values": {"unscreened_plasma_energy_of_free_electrons_eV": 6.04, "least_unscreened_plasma_energy_over_polarisations_eV": 5.59, "polarisation_of_plasmon_and_onset": "in the direction in which the crystal conducts best", "lowest_plasmon_eV": 12.24, "interband_onset_eV": null, "reflectance_percent": {"450 nm": 80, "550 nm": 78, "633 nm": 78, "650 nm": 78}, "permittivity_at_633_nm": {"ε1": -27, "ε2": 29}, "interband_ε2": {"0.5 eV": 162, "0.75 eV": 91, "1 eV": 62, "1.25 eV": 47, "1.5 eV": 42, "2 eV": 28, "3 eV": 9.7, "5 eV": 2.4}, "plasmonic_quality_−ε1/ε2_at_633_nm": 0.93, "colour_CIELAB": {"L*": 91, "a*": 0, "b*": -1, "C*": 1}, "sunlight_absorbed_by_an_opaque_piece_percent": 20, "daylight_through_a_10_nm_film_percent": 13, "width_of_hyperbolic_range_eV": 0.0, "absorption_of_a_small_sphere_in_water_um2_per_um3": {"400 to 700 nm": 7.1, "700 to 1350 nm": 2.2}, "mean_interband_ε2_from_800_to_2500_nm": 72}, "ground_state": {"method": "r²SCAN", "program": "dft", "energy_above_hull_meV_per_atom": 169, "magnetic_order": "none"}, "notes_on_the_results": {"notes": ["The free electrons' plasma energy is 6.04 eV (6.7 at 5° from a, 5.8 along b and 5.6 nearly perpendicular to the ab plane). The plasmon is given for light polarised in the direction in which the crystal conducts best. With the transitions between bands, the lowest plasmon lies at 12.24 eV, where that polarisation's ε₁ rises through zero and ε₂, with the free electrons' part, is 0.36.", "For light polarised in the direction in which the crystal conducts best, the ε₂ of the transitions between bands is already over 1 at 0.3 eV, the lowest energy that is looked at, so no onset is given. A clear window, in which it stays under 1 just above the plasmon, is looked for only where the plasmon lies under 5 eV.", "At 633 nm, by axis, ε is −36 + 27i along a, −27 + 25i along b and −19 + 35i perpendicular to the ab plane. Depending on the polarisation, the reflectance runs from 73 to 83%, a contrast of 11 points by the unrounded values.", "The absorption of a small sphere of it in water has no strong, clear peak between 0.5 and 5 eV, but rises to 129 μm² per μm³ by 5 eV. The sphere's plasmon needs ε₁ near −3.5 and a small ε₂."]}, "run_times": {"this_property": ["r²SCAN single point with independent-particle optics (10 atoms, 245 k-points, 148 bands, k·p interpolation between the k-points): 78 s on 16 vCPUs (AMD EPYC)."]}}